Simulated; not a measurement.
{"step": "MoF5* + H* → MoF4* + HF*", "covered_by": "H*, 20 in the cell, or 14.8 a nm²", "face": "Mo₃Si(110)", "about": "Part of a network of reactions for the thermal atomic layer deposition of Mo3Si on itself. The slab was cut from the crystal at rev-vdW-DF2's lattice (a = 4.891 Å), and is 6.7 Å thick, with its lowest 44% of atoms held and Si outermost. In rev-vdW-DF2 it had the lowest surface energy of 15 endings of 5 low-index faces that aren't polar, each in its smallest cell, at chemical potentials midway between those of the film's equilibria with its two neighbouring solids. In rev-vdW-DF2's tests of this slab with Cl, CO and an adatom, a finer k-mesh than the energies' moved an energy of adsorption by up to 0.008 eV (0.5%), a wider cell (where the site was the same) by 0.005 eV (0.3%), and more held layers by 0.05 eV (3.1%), where the percentages are of those energies' mean size.", "method": "Plane-wave PAW DFT in our DFT code. rev-vdW-DF2 made the structures and vibrations, from starts that learned potentials proposed, and r²SCAN+rVV10, optB88-vdW and RPBE are single points on those structures. optB88-vdW is close kin to rev-vdW-DF2, so their agreement shows little. RPBE has no dispersion, so it binds large fragments too weakly, to the slab and to each other. A star marks what is adsorbed. Energies are electronic, with no zero-point energy unless they say so. PET-MAD ran with D3 dispersion. The slab is Mo48Si24, with its lowest 32 atoms held, in a cell of 1.35 nm² by 22.5 Å, with a dipole correction. Its k-mesh is 2×2 shifted for structures and 3×3 shifted for energies, which are extrapolated from a Gaussian smearing of 0.2 eV. Each energy had a search for lower electronic states. rev-vdW-DF2's also tested for a magnet, and the other methods have spin only where it found one. In a bond or a structure the slab's atoms are marked (s) and the layer's (l), and z is from the slab's highest atom under the layer alone. Atoms count as bonded within 1.22 times the sum of their covalent radii plus 0.1 Å, and hollows of different stacking aren't told apart. Wavenumbers are with the slab held still, so by the reduced mass the stretch of a bond to one of its atoms is too low, by up to about half where that atom is much the lighter. The layer is held still too, so the stretch of a heavy atom's bond to one of its light atoms can be several times too low. The layer's copies are spectators, and whatever the equation names is added to them. Every structure has that same count, which stay whole on the slab but are arranged anew, and its energy is taken against the layer alone, as its own search arranged it, which needn't be the lowest way. What is added can squeeze the spectators into the rest of a small cell, which can cost more than on a wide face at this coverage. Only a metal atom that is added, bare or in a complex, may bond to spectators, and not if one of its ligands is their like. Any other bond to one counts as another species, and so as another step. Whether such a layer would form, or last at a process's temperature, isn't tested here. Each reactant and product is at its lowest found, in a cell of its own with the whole layer. But MoF5* was sought by landing the free molecule, so a lower form may lie behind a barrier. A path may pass through such a form, and the values still count from the given one.", "the_layer_alone_in_rev-vdW-DF2": {"copies_by_their_bonds": {"H to 1 Mo": 8, "H to 3 Mo": 7, "H to 1 Si": 4, "H to 1 Mo and 1 Si": 1}}, "search": "The learned potential PET-MAD began 18 scans and 40 guesses with the bonds half made, tried tops in 112 further arrangements of the spectators, and refined the lowest. DFT tried 1 of its lowest paths, and a lower one may exist. Moves between sites, of the spectators too, are taken to be faster than the step.", "known_errors": ["Against 15 barriers of small molecules on Ru, Rh, Ir and NiAl, derived from measurements (three are those of functionals that match molecular beams, one of them RPBE), the mean absolute error was 0.41 eV (46% of the mean size) in rev-vdW-DF2, 0.50 (55%) in r²SCAN+rVV10, 0.35 (39%) in optB88-vdW and 0.16 (18%) in RPBE. On average rev-vdW-DF2 put the 7 from the gas 0.56 eV (77%) too low, the 5 splittings on the surface 0.29 eV (31%) too low and the 3 recombinations 0.28 eV (22%) too high. In rev-vdW-DF2, 29 differences between them of over 0.2 eV (0.87 on average) were 58% off, and 86% had the right sign. So rev-vdW-DF2 missed our pass mark (0.2 eV and 25%, with differences under 50% off and 85% right in sign). RPBE met it. Trends between faces are barely tested. No measured case had a halogen, a precursor or a large ligand, or was on Mo or a silicide.", "In all 26 whole reactions that were checked against tabulated enthalpies (of metal halides, carbonyls and RuO₄), all four methods put the way from the gaseous precursor to the film too far uphill, by a mean 1.6 to 1.9 eV a molecule (47% to 57% of the mean size). Their spread doesn't show this error, and how it's shared among the steps is unknown.", "That check is of clean faces. Among spectators only two values were checked, water's binding among O on Ru and CO's barrier to burning among O on Rh (with 0.44 of a layer, against the measured 0.5), and the mean absolute error was 0.18 eV (20% of the mean size) in rev-vdW-DF2, 0.33 (37%) in r²SCAN+rVV10, 0.18 (21%) in optB88-vdW and 0.27 (30%) in RPBE. These are too few for a pass.", "A lower arrangement may exist. A fragment that is no step's reactant has seldom had such a start.", "Of 161 random states and tops on covered faces, a search twice as long from another seed found one lower by over 0.1 eV for 29 (18%), by 1.12 eV at most, and only a higher one for 25. It found one for 1 of the 2 that had none.", "In 14 random cases with no spin in the narrower cells, VASP's r²SCAN+rVV10 gave the saddles' heights over their two ends within 0.008 eV of this program's on average (1.0% of their mean size), and 0.04 eV at worst."], "outcome": "On the lowest proposed path DFT couldn't converge this step's saddle, so the barrier is only an estimate, which may be too high or too low. The top is no stationary point: DFT relaxed it with its reacting coordinates held where PET-MAD's path was highest, and with springs on any other bond within the adsorbate that was about to part. ", "top_above_the_reactants_eV": {"clean": {"rev-vdW-DF2": 1.22, "r²SCAN+rVV10": 1.27, "optB88-vdW": 1.24, "RPBE": 1.12}}, "in_rev-vdW-DF2": {"apart": {"MoF5*": "Mo to 3 Mo and 3 Si; F to 1 Mo; F to 1 Si (×3)", "H*": "H to 1 Si"}, "at_the_top": {"bonds_to_the_slab_Å": {"Mo1–Mo(s)": [2.46, 3.02, 3.02], "Mo1–Si(s)": [2.77, 2.87, 2.96], "F2–Mo(s)": [2.31], "F3–Si(s)": [1.71], "F4–Si(s)": [1.75], "F5–Si(s)": [1.72], "H7–Mo(s)": [2.1]}, "own_bonds_Å": {"Mo1–F2": 2.49, "Mo1–F3": 2.27, "Mo1–F4": 2.21, "Mo1–F5": 2.24, "Mo1–F6": 1.89, "F2–H7": 1.22}, "bader_charge_e": -2.18, "bader_charges_e": {"Mo1": 1.38, "F2": -0.68, "F3": -0.84, "F4": -0.82, "F5": -0.83, "F6": -0.58, "H7": 0.19}, "work_function_eV": {"the_layer_alone": 5.22, "with_it": 5.38}, "to_the_nearest_spectators_Å": ["F4–H(l) 2.22", "F5–H(l) 2.28", "F3–H(l) 2.43"]}}, "doubts": ["Some of these results are doubtful; see the notes after them."], "notes_on_the_results": {"doubts": ["On PET-MAD 7 of 56 starts of MoF5* broke up, so it may split where it reaches the slab, as most of those starts put it in a ready hole in the layer. Its state is only the lowest that stayed whole.", "In rev-vdW-DF2 1 of 4 starts of MoF5* on the clean face didn't stay as they were. The lowest of those became MoF4* + F*, 0.06 eV above the given state, which may be short-lived."]}, "run_times": ["a search for a fragment's layers with the learned potential PET-MAD (104 atoms): 1,509 s on 16 vCPUs (AMD EPYC).", "anneals by molecular dynamics, and relaxations with a learned potential, and not DFT (92 atoms): 93 s on one shared H100.", "relaxations with a learned potential, and not DFT (92 atoms): 1 s on one shared H100.", "rev-vdW-DF2 relaxation of a slab in our DFT code, 5 runs (92 atoms): 86 to 196 s each on 16 vCPUs (AMD EPYC).", "rev-vdW-DF2 single point on a slab in our DFT code, with a search for lower electronic states, 3 runs (92 to 99 atoms): 21 to 629 s each on 16 vCPUs (AMD EPYC, Intel Xeon).", "a search for a fragment's poses with the learned potential PET-MAD (78 atoms): 1,354 s on 16 vCPUs (AMD EPYC).", "a search for a step's saddles with the learned potential PET-MAD, 2 runs (79 to 99 atoms): 2,489 to 3,787 s each on 16 vCPUs (AMD EPYC, Intel Xeon).", "a search for a fragment's poses among spectators with the learned potential PET-MAD (98 atoms): 733 s on 16 vCPUs (Intel Xeon).", "rev-vdW-DF2 search for a saddle and its ends in our DFT code, with the learned potential PET-MAD choosing the steps (99 atoms): 4,903 s on 16 vCPUs (Intel Xeon).", "r²SCAN+rVV10 single point on a slab in our DFT code, with a search for lower electronic states, 2 runs (92 to 99 atoms): 191 to 195 s each on 16 vCPUs (AMD EPYC, Intel Xeon).", "optB88-vdW single point on a slab in our DFT code, with a search for lower electronic states, 2 runs (92 to 99 atoms): 77 to 103 s each on 16 vCPUs (AMD EPYC, Intel Xeon).", "RPBE single point on a slab in our DFT code, with a search for lower electronic states, 2 runs (92 to 99 atoms): 54 to 65 s each on 16 vCPUs (AMD EPYC, Intel Xeon).", "rev-vdW-DF2 force constants of an adsorbate by finite differences in our DFT code, 2 runs (99 atoms): 468 to 480 s each on 16 vCPUs (Intel Xeon)."]}